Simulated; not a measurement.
{"formula": "Cs2GeSe2S", "space_group": "C2/m", "property": "band gap under pressure", "method": {"name": "r²SCAN+rVV10, from cells of slightly less and more volume with the shape and atoms relaxed, at 0 K", "program": "dft", "known_error": "In our tests of r²SCAN on nine mostly stiff crystals without moments, the gap's dE/d ln V was on average 1.0 eV from the measured one and its dE/dP 7 meV per GPa, though a soft crystal's error per GPa can be many times that."}, "notes": ["The remaining notes are on the crystal's structure and ground state.", "The gap in r²SCAN+rVV10 is typically 20 to 30% too narrow, by our tests."], "caution": "Some of these results are doubtful; see the notes after them.", "values": {"gap_slope_with_pressure_meV_per_GPa": 17.4, "gap_slope_with_log_volume_eV": -0.27, "least_direct_gap_slope_with_log_volume_eV": -0.47, "hydrostatic_bulk_modulus_GPa": 15.4}, "structure": {"cell": {"a": 14.146, "b": 7.319, "c": 10.244, "beta": 125.42}, "sites": [["Cs", "4i", 0.0806, 0, 0.3503], ["Cs", "4i", 0.291, 0, 0.1779], ["Ge", "4i", 0.388, 0, 0.8215], ["Se", "4i", 0.2066, 0, 0.7696], ["Se", "4i", 0.3964, 0, 0.6044], ["S", "4g", 0, 0.2703, 0]], "relaxed_in": "r²SCAN+rVV10", "starting_structure": "a calculated one from the Open Quantum Materials Database"}, "ground_state": {"method": "r²SCAN+rVV10", "program": "dft", "energy_above_hull_meV_per_atom": 1, "band_gap_eV": 2.4, "magnetic_order": "none"}, "notes_on_the_results": {"notes": ["With 2% less and more volume (steps of 0.02 in ln V), and the shape and atoms relaxed, the pressure changes by +0.32 and −0.29 GPa, which is a bulk modulus of 15.4 GPa. Each 1% of volume changes a by 0.49%, b by 0.32% and c by 0.40%, and the angles too.", "The r²SCAN+rVV10 gap changes by +5 meV when squeezed and by −6 meV when stretched, so dE/d ln V is −0.27 eV and dE/dP is 17.4 meV per GPa.", "The least direct gap changes by +9 meV when squeezed and by −10 meV when stretched, so its dE/d ln V is −0.47 eV and its dE/dP is 30.7 meV per GPa.", "A slope of under 1 eV in the volume is within the method's error, so even its sign is unsure."]}, "run_times": {"this_property": ["r²SCAN+rVV10 relaxation in a fixed cell, 7 runs (12 atoms, 100 k-points): from 18 s (1 step) to 57 s (5 steps) on 16 vCPUs, summing to 4.2 min.", "r²SCAN+rVV10 single point with band energies, 3 runs (12 atoms): from 8 s (3×3×3 k-mesh, bands at 50 k-points) to 19 s (30 k-points, bands at 50 k-points) on 16 vCPUs (Intel Xeon), summing to 36 s.", "Together these used 77 vCPU-minutes."]}}